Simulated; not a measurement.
{"formula": "UOI", "space_group": "C2/m", "property": "one free layer's structure and bands, and the energy to peel it off the crystal", "method": {"name": "r²SCAN+rVV10, with HSE06 for the gap that is marked so", "program": "dft", "known_error": "Layers with moments or a Hubbard U are all but untested against measurement, and in our tests of r²SCAN+rVV10 on others its exfoliation energies lay within the wide scatter of measurements for three crystals and 35% under the one measurement for a fourth, the gaps of 11 monolayers were on average a fifth narrower than tunnelling spectra give on a substrate (which itself narrows them), and the ionisation energies of three dichalcogenides were within 0.15 eV of the usual values on a substrate, so that with the narrow gaps their affinities came out 0.4 to 0.6 eV too large, while wide-gap BN's ionisation energy was 1.5 eV too small. Those tests were all without HSE06."}, "notes": ["The gap is called direct or indirect in the zone of the layer's magnetic cell.", "X lies along the layer's a, and Y along its b.", "Here k is in the reciprocal vectors of the layer's cell.", "The f electrons may fill other orbitals in each run in HSE06 or with spin–orbit coupling, which isn't checked, so those gaps are less sure.", "The layer's other figures leave out spin–orbit coupling.", "The free layer keeps the order of spins that it has within the crystal, and no other was tried.", "The shortest contact between the crystal's layers is I–I.", "The layer was relaxed with about 14 Å of vacuum between its images, keeping its symmetry, and wasn't tested for distortions or unstable vibrations. Its cell is converged to about 0.3% by its stress, with any steps made between relaxations in fixed cells.", "The space group and the ground state are the bulk crystal's, as are the sizes of the errors in the later notes, though their warnings about the method hold for the layer too.", "The remaining notes are on the crystal's structure and ground state.", "A partly filled 5f shell has several states in r²SCAN, and a calculation can end in one that is up to 0.1 eV per atom above the lowest, with another gap and another ranking of the magnetic orders.", "The ground state's moments on uranium are the spins alone, without the orbital moments that spin–orbit coupling brings. The real moments on uranium, and their order, may be quite different, or they may vanish.", "r²SCAN puts the filled 5f levels of uranium too high and the empty ones too low, so the real gap may be much wider than r²SCAN's, as it was by 1.5 to 2 eV in our tests of three dioxides.", "With spin–orbit coupling a gap in r²SCAN+rVV10 is usually too narrow, so it needn't be nearer the real one than the gap without.", "r²SCAN+rVV10 can choose the wrong magnetic order, or give one to a crystal that really has none."], "caution": "Some of these results are doubtful; see the notes after them.", "values": {"exfoliation_energy_meV_per_Å2": 13.0, "exfoliation_energy_meV_per_atom": 35, "layer_band_gap_eV": 0.86, "layer_gap_is_direct": null, "layer_least_direct_gap_eV": 0.87, "layer_least_direct_gap_at": "a point near k = (0.44, 0.04)", "layer_band_gap_hse06_eV": 2.08, "layer_band_gap_with_spin_orbit_eV": 0.78, "layer_ionisation_energy_eV": 4.29, "layer_electron_affinity_eV": 3.43, "layer_magnetic_order": "antiferromagnetic", "layer_thickness_between_outermost_nuclei_Å": 7.31, "layer_strain_when_freed_percent": 0.0, "layer_spacing_in_the_crystal_Å": 10.21, "shortest_contact_between_layers_Å": 4.11}, "structure": {"free_layer": {"layer_group_in_its_standard_setting": "p2_1/m11", "cell": {"a": 4.112, "b": 15.912, "gamma": 90.0}, "columns": ["element", "x", "y", "height_Å", "moment_within_its_sphere_μB"], "atoms": [["U", 0.25, 0.0627, -1.208, 2.28], ["U", 0.25, 0.5627, -1.208, -2.28], ["U", 0.25, 0.3136, -1.196, 2.29], ["U", 0.25, 0.8136, -1.196, -2.29], ["U", 0.75, 0.1864, 1.196, 2.29], ["U", 0.75, 0.6864, 1.196, -2.29], ["U", 0.75, 0.4373, 1.208, 2.28], ["U", 0.75, 0.9373, 1.208, -2.28], ["O", 0.75, 0.0642, -0.114, -0.02], ["O", 0.75, 0.5642, -0.114, 0.02], ["O", 0.75, 0.3115, -0.019, -0.05], ["O", 0.75, 0.8115, -0.019, 0.05], ["O", 0.25, 0.1885, 0.019, -0.05], ["O", 0.25, 0.6885, 0.019, 0.05], ["O", 0.25, 0.4358, 0.114, -0.02], ["O", 0.25, 0.9358, 0.114, 0.02], ["I", 0.25, 0.1877, -3.656, -0.01], ["I", 0.25, 0.6877, -3.656, 0.01], ["I", 0.75, 0.436, -3.041, 0.01], ["I", 0.75, 0.9359, -3.041, -0.01], ["I", 0.25, 0.064, 3.041, 0.01], ["I", 0.25, 0.5641, 3.041, -0.01], ["I", 0.75, 0.3123, 3.656, -0.01], ["I", 0.75, 0.8123, 3.656, 0.01]], "relaxed_in": "r²SCAN+rVV10"}, "bulk_crystal": {"cell": {"a": 20.495, "b": 4.112, "c": 7.956, "beta": 95.11}, "sites": [["U", "4i", 0.1914, 0, 0.114], ["U", "4i", 0.1909, 0, 0.6116], ["O", "4i", 0.251, 0, 0.8774], ["O", "4i", 0.2556, 0, 0.3727], ["I", "4i", 0.0711, 0, 0.8335], ["I", "4i", 0.3989, 0, 0.6613]], "relaxed_in": "r²SCAN+rVV10", "starting_structure": "a calculated one from the Open Quantum Materials Database"}}, "ground_state": {"method": "r²SCAN+rVV10", "program": "dft", "energy_above_hull_meV_per_atom": 77, "magnetic_order": "antiferromagnetic"}, "notes_on_the_results": {"notes": ["The layer's gap comes out indirect, with its valence top at X and its conduction bottom at a point 0.8 of the way from Γ to X, but by under 0.1 eV, too little for the method to settle.", "In HSE06, by the DFT code, at the same positions and without spin–orbit coupling, the layer's gap is 2.08 eV. The crystal's gap in HSE06 is 2.03 eV.", "In the DFT code's r²SCAN+rVV10, the layer's gap is 0.78 eV with spin–orbit coupling and 0.86 eV without. The gaps alone don't show whether it has inverted the bands. The edges weren't searched for, so the gap with it may be narrower. The run with the coupling was started with the spins along the layer's normal.", "The cell given is the layer's magnetic one, with 2 times the area of its chemical cell.", "The layer keeps about the crystal's gap, which suggests that its f electrons fill the same orbitals. If they don't, the exfoliation energy may be far off.", "The remaining notes are on the crystal's structure and ground state.", "The crystal lies 77 meV per atom above another structure of this formula, one built by analogy with a form of NpOI, in space group P4/nmm.", "The ground state's band edges weren't searched for again with spin–orbit coupling, so its gap with that may be too wide."]}, "run_times": {"this_property": ["r²SCAN+rVV10 single point, 11 runs (24 atoms, spin-polarised): from 27 s (16 k-points, cell with vacuum) to 3.1 min (64 k-points) on 16 vCPUs, summing to 13 min.", "r²SCAN+rVV10 relaxation in a fixed cell, 3 runs (24 atoms, 16 k-points, spin-polarised, cell with vacuum): from 34 s (5 steps) to 67 s (4 steps) on 16 vCPUs, summing to 2.4 min.", "r²SCAN+rVV10 single point with band energies, 5 runs (24 atoms, spin-polarised, cell with vacuum): from 86 s (16 k-points, bands at 49 k-points) to 2.1 min (10 k-points, bands at 16 k-points) on 16 vCPUs, summing to 9.0 min.", "HSE06 single point with band energies, 4 runs (24 atoms, bands at 3 k-points, spin-polarised): from 18 min (12 k-points) to 44 min (4 k-points, cell with vacuum) on 32 vCPUs (Intel Xeon), summing to 2.2 h.", "PBEsol+U single point, 4 runs (24 atoms, spin-polarised): from 52 s (4 k-points, cell with vacuum) to 14 min (5 k-points) on 4 vCPUs, summing to 23 min.", "PBEsol+U search for the lowest filling of the orbitals (24 atoms, 4 k-points, spin-polarised, cell with vacuum, light settings): 7.6 min on 16 vCPUs (Intel Xeon).", "PBEsol+U search for the lowest filling of the orbitals (24 atoms, 5 k-points, spin-polarised, light settings): 19 min on 4 vCPUs (Intel Xeon).", "PBEsol+U single point, with its SCF unconverged (24 atoms, 5 k-points, spin-polarised): 9.8 min on 4 vCPUs (Intel Xeon).", "r²SCAN+rVV10+SOC single point with band energies (24 atoms, 10 k-points, bands at 16 k-points, cell with vacuum): 2.1 min on 16 vCPUs (AMD EPYC).", "Together these used 82 vCPU-hours."]}}